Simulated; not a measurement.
{"material": "A free film of tetragonal (P4₂/nmc) Hf0.5Zr0.5O2 with (112) faces, 8 layers of cations thick, at +3% biaxial strain, bare", "series": ["A free film of tetragonal (P4₂/nmc) Hf0.5Zr0.5O2 with (112) faces, 8 layers of cations thick, bare. What changes is the strain.", "A free film of a compound in the phase tetragonal (P4₂/nmc) with (112) faces, 8 layers of cations thick, at +3% biaxial strain, bare. What changes is the compound.", "A free film of Hf0.5Zr0.5O2 with faces that come from the fluorite cube's {110}, 8 layers of cations thick, at +3% biaxial strain, bare. What changes is the phase and its face."], "method": "Plane-wave PAW DFT in VASP 6.6.1, with static nuclei and a 600 eV cutoff, on a neutral periodic film of Hf8Zr8O32 with 14 Å of vacuum and a dipole correction. It was cut from the crystal's r²SCAN+rVV10 structure (indexed on a cell of 3.580, 3.580 and 5.181 Å at 90.0°, 90.0° and 90.0°), with a face of 5.214 × 7.461 Å at 90.0°. Hf and Zr fill alternate planes, which cross the film. Energies are on a 2×1 k-mesh that is shifted off Γ. Levels are on a 2×2 one with Γ, which can miss a band's edge, and so are HSE06's energies, as differences from r²SCAN+rVV10's. One-shot HSE06 is HSE06's energy and levels on r²SCAN+rVV10's orbitals, without self-consistency. There is no vibrational energy, substrate or electrode. The learned potential PET-MAD, with an electrostatic term of ours, relaxed 247 arrangements of a face on 1 cut between the layers of cations, with the inside held, and then 41 whole films. It also relaxed 35 starts made from the forms that like films take at another thickness or strain, in a smaller cell or in a like compound, or from its own with Hf and Zr exchanged. This film comes from such a start. With steps from PET-MAD, r²SCAN+rVV10 relaxed 9 structures, and this is the lowest that keeps the phase. The others ended +0.02, +0.04, -0.06, +0.06, -0.17, -0.25, -0.51 and -0.88 eV from it. No larger cell was searched, and no other phase unless this film or a like one fell into it. Every atom was free, with no symmetry. The other functionals' values are single points on that structure and on its crystal's. By our own marks, a film keeps its phase if at most a twentieth of its middle layers' bonds break, as few are new, and as vectors they lie within 0.3 Å of the crystal's on average, and keep 40% of the differences between their lengths. A bond that moves by over 1.2 Å counts as broken.", "known_errors": ["r²SCAN+rVV10's bare surface energies, as means over Wulff shapes, against 17 measured on oxides, nearly all by calorimetry on powders: 28% off on average (our mark is 25%), and 7 are too large in size; the changes between them are 79% off (mark 50%), and 37 of 49 go the right way. This missed our marks. The measurements disagree too: monoclinic ZrO2 has 3.45 J/m² by its heat of solution (Radha et al., 2009), and 1.93 by that of adsorbing water (Drazin and Castro, 2015).", "r²SCAN+rVV10's shifts of the outer atoms, against 18 from diffraction on TiO2, Al2O3, MgO and ZnO: 64% off on average (our mark is 40%), and 12 are too large in size; 16 of 18 have the right sign. This missed our marks.", "The crystals' ionisation energies in HSE06, one-shot or self-consistent, against 9 from photoemission on oxides and GaN: 7% off on average (our mark is 10%), and 3 are too large in size; the changes between them are 71% off (mark 50%), and 24 of 27 go the right way. This missed our marks.", "A search with twice the effort, from another seed, found a lower form, by over 0.02 J/m², in 0 of 40 bare films that keep their phase. The largest gain was 0.00 J/m², or 0% of their mean surface energy.", "The records give the forms so found, but a film with no such start may have missed as much.", "In PBEsol, Quantum ESPRESSO's energies for each area differ from VASP's by 1.1% on average, in 82 of our bare films.", "On average over the 306 of our bare Hf0.5Zr0.5O2 films that had both, one-shot HSE06 differs from self-consistent HSE06 by 0.2% in the energy for each area, +0.05 eV (+0.6%) in the ionisation energy and +0.13 eV (+2.4%) in the gap."], "doubts": ["Some of these results are doubtful; see the notes after them."], "thickness_at_the_crystal's_density_nm": 1.41, "r²SCAN+rVV10_phase": "Of the 96 bonds that its middle has as cut, it has broken 4, and it has made 0 new. As vectors they lie 0.23 Å from the crystal's, and have 97% of the differences between their lengths. The coordination there is 6.7. So it keeps its phase. It is only metastable, as another film that was found lies 0.88 eV a cell (55 meV per cation) lower in r²SCAN+rVV10, at the same lattice. Of the 96 bonds that that one's middle has as cut, it has broken 12, and it has made 0 new. As vectors they lie 0.51 Å from the crystal's, and have 104% of the differences between their lengths. The coordination there is 6.6. So it has left its phase, as it was cut. Of the compound's crystals that we calculated, each turned and strained to fit, the nearest to its middle is polar orthorhombic (Pca2₁), with the atoms a root-mean-square 0.11 Å off, and the next is non-polar orthorhombic (Pbcn), at 0.37 Å.", "energies": {"about": "The film's energy over that of its crystal under the same strain, for the area of its two faces, so it's their mean.", "surface_energy_J_per_m2": {"r²SCAN+rVV10": 1.89, "r²SCAN": 1.646, "PBEsol": 1.528, "LDA": 1.747, "one-shot HSE06": 1.491, "HSE06": 1.489, "spread_as_percent_of_the_main_value": 21}, "the_compound's_usual_phase": "monoclinic (P2₁/c)", "the_film's_energy_over_that_phase's_crystal_meV_per_cation": {"r²SCAN+rVV10": 715.1, "r²SCAN": 649.3, "PBEsol": 616.6, "LDA": 690.1, "one-shot HSE06": 621.1, "HSE06": 619.8}, "its_own_crystal's_part_of_that_meV_per_cation": {"r²SCAN+rVV10": 141.3, "r²SCAN": 149.8, "PBEsol": 152.9, "LDA": 160.0, "one-shot HSE06": 168.6, "HSE06": 167.7}}, "r²SCAN+rVV10_stress": {"about": "The film's stress beyond its crystal's, as the mean of its two faces. It's positive where a face would shrink, and x is along the cell's first axis.", "surface_stress_N_per_m": {"xx": -5.99, "yy": 3.05, "xy": -0.02}, "the_crystal's_own_GPa": {"xx": 11.76, "yy": 1.3, "xy": 0.05}}, "levels_eV": {"the_top's_vacuum_over_the_bottom's": {"r²SCAN+rVV10": 0.0, "r²SCAN": 0.0, "PBEsol": 0.0, "LDA": 0.0, "HSE06": 0.0}, "about_the_edges": "Against the vacuum beside each face. The film's own edges are its last filled and first empty levels, wherever in the film they lie. The crystal's edges are those of the bulk, placed by the mean potential at the middle layers' cations, so they leave out surface states and confinement.", "the_film's_own_edges": {"r²SCAN+rVV10": {"top": {"ionisation_energy": 6.31, "electron_affinity": 2.37}, "bottom": {"ionisation_energy": 6.31, "electron_affinity": 2.37}, "gap": 3.94}, "one-shot HSE06": {"top": {"ionisation_energy": 7.07, "electron_affinity": 1.92}, "bottom": {"ionisation_energy": 7.07, "electron_affinity": 1.92}, "gap": 5.15}, "HSE06": {"top": {"ionisation_energy": 7.02, "electron_affinity": 1.98}, "bottom": {"ionisation_energy": 7.01, "electron_affinity": 1.98}, "gap": 5.04}}, "the_crystal's_edges": {"r²SCAN+rVV10": {"top": {"ionisation_energy": 6.93, "electron_affinity": 2.34}, "bottom": {"ionisation_energy": 6.93, "electron_affinity": 2.34}, "gap": 4.59}, "one-shot HSE06": {"top": {"ionisation_energy": 7.66, "electron_affinity": 1.83}, "bottom": {"ionisation_energy": 7.66, "electron_affinity": 1.83}, "gap": 5.82}, "HSE06": {"top": {"ionisation_energy": 7.64, "electron_affinity": 1.92}, "bottom": {"ionisation_energy": 7.64, "electron_affinity": 1.92}, "gap": 5.73}}}, "r²SCAN+rVV10_structure": {"about": "Coordinations are Hoppe's effective ones, with their weighted bond lengths. An anion's charge is Bader's, with its hydrogens'. A face's anions are those down to 1.2 Å under its outer layer of cations.", "space_group_within_0.05_A": "P2_1", "its_cut_leaves_two_like_faces": true, "the_crystal": {"coordination": 6.3, "bond_A": 2.141, "bader_charge_e": 2.68, "anions": ["8 O on 4 cations at 2.25 Å, -1.34 e"]}, "layers_of_cations_from_the_top": {"coordination": [4.8, 5.8, 6.6, 6.8, 6.8, 6.6, 5.8, 4.8], "bond_A": [2.041, 2.105, 2.15, 2.163, 2.163, 2.15, 2.105, 2.041], "bader_charge_e": [2.58, 2.63, 2.68, 2.68, 2.68, 2.68, 2.63, 2.58]}, "spacings_between_them_A": [1.581, 1.802, 1.717, 1.783, 1.717, 1.802, 1.582], "their_changes_from_the_crystal's_percent": [-10.0, 2.5, -2.3, 1.5, -2.3, 2.5, -10.0], "each_face's_anions_and_any_foreign_ones_inside": {"top": ["3 O on 2 cations at 1.98 Å, -1.25 e", "1 O on 3 cations at 2.14 Å, -1.34 e"], "bottom": ["3 O on 2 cations at 1.98 Å, -1.25 e", "1 O on 3 cations at 2.14 Å, -1.34 e"]}, "cell_A": [[5.214, 0.0, 0.0], [0.0, 7.461, 0.0], [0.0, 0.0, 27.4]], "fractional_positions": {"O": "0.0766 0.6474 0.7449; 0.8356 0.1282 0.7248; 0.3314 0.0642 0.7225; 0.6051 0.5379 0.7225; 0.7592 0.8474 0.6663; 0.1794 0.4206 0.6655; 0.2540 0.8300 0.6538; 0.7207 0.3353 0.6516; 0.3105 0.1506 0.6071; 0.7403 0.6112 0.5985; 0.7980 0.0668 0.5913; 0.2441 0.5752 0.5848; 0.7637 0.3532 0.5391; 0.2359 0.8930 0.5390; 0.2649 0.3146 0.5255; 0.7467 0.8062 0.5241; 0.2465 0.6170 0.4759; 0.7651 0.1089 0.4746; 0.7354 0.5303 0.4611; 0.2639 0.0703 0.4609; 0.7444 0.8482 0.4152; 0.2978 0.3566 0.4088; 0.2405 0.8121 0.4015; 0.8101 0.2730 0.3929; 0.2207 0.0879 0.3485; 0.7540 0.5935 0.3463; 0.6793 0.0027 0.3346; 0.2590 0.5760 0.3338; 0.1050 0.8855 0.2776; 0.8313 0.3592 0.2775; 0.3355 0.2951 0.2752; 0.5764 0.7759 0.2551", "Zr": "0.9242 0.4022 0.7202; 0.4850 0.5952 0.6565; 0.9869 0.8234 0.5938; 0.5108 0.0965 0.5351; 0.0108 0.3272 0.4650; 0.4871 0.5997 0.4062; 0.9851 0.8282 0.3436; 0.4241 0.0210 0.2798", "Hf": "0.0482 0.8894 0.7172; 0.5534 0.0856 0.6655; 0.0270 0.3363 0.5966; 0.5279 0.5703 0.5301; 0.0281 0.8532 0.4700; 0.5271 0.0870 0.4034; 0.0534 0.3377 0.3345; 0.5481 0.5339 0.2828"}}, "notes_on_the_results": {"doubts": ["Any faces with which it leaves its phase are passed over, so its faces needn't be those that it has at other thicknesses.", "No barrier towards the lower film was calculated, so this one may only rest on a shoulder on the way there."]}, "run_times": ["a crystal's r²SCAN+rVV10 relaxation in VASP, with steps from PET-MAD, 6 runs (12 to 24 atoms): 246 to 776 s each on 16 vCPUs (AMD EPYC, Intel Xeon).", "a search of the faces with the learned potential PET-MAD, 2 runs (48 atoms): 233 to 368 s each on 16 vCPUs (AMD EPYC).", "a film's r²SCAN+rVV10 relaxation in VASP, with steps from PET-MAD, 9 runs (48 atoms): 353 to 622 s each on 16 vCPUs (AMD EPYC, Intel Xeon).", "relaxations with the learned potential PET-MAD, 3 runs (48 atoms): 142 to 157 s each on 8 vCPUs (AMD EPYC).", "a film's single points in VASP, in r²SCAN+rVV10, r²SCAN, PBEsol and the LDA, with Bader's charges by critic2 (48 atoms): 524 s on 16 vCPUs (AMD EPYC).", "a film's one-shot HSE06 single point in VASP, after one in r²SCAN+rVV10 (48 atoms): 751 s on 16 vCPUs (Intel Xeon).", "a film's HSE06 single point in VASP, after one in r²SCAN+rVV10 (48 atoms): 5,615 s on 32 vCPUs (AMD EPYC).", "a crystal's single points in VASP, in r²SCAN+rVV10, r²SCAN, PBEsol and the LDA, with Bader's charges by critic2, 2 runs (12 atoms): 144 to 160 s each on 8 vCPUs (Intel Xeon).", "a crystal's one-shot HSE06 single point in VASP, after one in r²SCAN+rVV10, 4 runs (12 atoms): 203 to 254 s each on 8 vCPUs (AMD EPYC).", "a crystal's HSE06 single point in VASP, after one in r²SCAN+rVV10, 4 runs (12 atoms): 899 to 1,123 s each on 32 vCPUs (AMD EPYC).", "a crystal's single points in VASP, in r²SCAN+rVV10, r²SCAN, PBEsol and the LDA, with Bader's charges by critic2, 2 runs (12 atoms): 192 to 322 s each on 16 vCPUs (AMD EPYC)."]}